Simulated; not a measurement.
{"formula": "ZrAgZn", "space_group": "C2/m", "property": "relaxed structure and formation energy", "method": {"name": "r²SCAN", "program": "dft", "known_error": "On alloys and other crystals with few anions or none in our tests, it missed measured formation enthalpies by 0.05 eV per atom and volumes by 1.5% on average. Its competing phases and elements may have used any of our builds. Put on one zero, their energies agreed within 0.13 meV per atom in nine of ten, but about one magnetic run in fifty ended in another state."}, "notes": ["A learned potential took the relaxation's first steps, and DFT finished it. No distortion of lower symmetry was looked for, except any that an order of spins or orbitals brings, so the crystal may be unstable against one.", "The hull is built from a list of measured and predicted phases of these elements, in the same method. Most of those were relaxed by a learned potential and then loosely by DFT, which in a few left the potential's cell as it was.", "In our tests the cohesive energies of 22 transition metals missed by 0.4 eV per atom on average, and a compound carries its elements' errors in proportion.", "The states at the Fermi level are averaged over about 0.1 eV.", "The formation energy is relative to ω-Zr (lower in r²SCAN than its usual form), fcc Ag and hcp Zn."], "structure": {"cell": {"a": 10.819, "b": 3.284, "c": 7.521, "beta": 125.39}, "sites": [["Zr", "4i", 0.099, 0, 0.334], ["Ag", "4i", 0.3474, 0, 0.9547], ["Zn", "4i", 0.3677, 0, 0.3327]], "relaxed_in": "r²SCAN", "before_relaxation": {"source": "a calculated one from the Alexandria database", "space_group": "C2/m", "cell": {"a": 11.011, "b": 3.237, "c": 7.662, "beta": 125.32}, "sites": [["Zr", "4i", 0.1035, 0, 0.3381], ["Ag", "4i", 0.3512, 0, 0.9597], ["Zn", "4i", 0.3687, 0, 0.3307]]}}, "values": {"formation_energy_eV_per_atom": -0.161, "energy_above_hull_meV_per_atom": 68, "cohesive_energy_eV_per_atom": 3.5, "band_gap_eV": 0.0, "states_at_fermi_level_per_eV_per_atom": 0.58, "unenhanced_sommerfeld_coefficient_mJ_per_K2_per_mol_of_atoms": 1.38, "density_g_per_cm3": 8.07, "volume_Å3_per_atom": 18.15, "magnetic_order": "none", "dimensions_of_bonding": 3, "is_polar": false, "nearest_neighbours_Å": {"Zn–Zn": 2.49, "Ag–Zn": 2.64, "Zr–Zn": 2.84}, "neighbours": {"Zr": "5 Zn (2 at 2.84, 1 at 2.91 and 2 at 2.99 Å), 4 Ag (2 at 3.03 and 2 at 3.04 Å) and 4 Zr (2 at 3.19 and 2 at 3.28 Å)", "Ag": "3 Zn (2 at 2.64 and 1 at 2.72 Å), 5 Ag (1 at 2.96, 2 at 3.04 and 2 at 3.28 Å) and 4 Zr (2 at 3.03 and 2 at 3.04 Å) [anticuboctahedron]", "Zn": "1 Zn at 2.49 Å, 3 Ag (2 at 2.64 and 1 at 2.72 Å) and 5 Zr (2 at 2.84, 1 at 2.91 and 2 at 2.99 Å)"}, "lowest_mixture_of_other_formulas": [{"formula": "ZrZn2", "space_group": "Fd-3m", "share_of_atoms": 0.5, "formation_energy_eV_per_atom": -0.374, "structure_is_from": "the Materials Project"}, {"formula": "ZrAg", "space_group": "P4/nmm", "share_of_atoms": 0.333, "formation_energy_eV_per_atom": -0.123, "structure_is_from": "the Materials Project"}, {"formula": "Ag", "share_of_atoms": 0.167}], "energy_above_that_mixture_meV_per_atom": 68}, "notes_on_the_results": {"notes": ["Another structure of this formula, one from Alexandria in space group P6_3/mmc, lies 27 meV per atom below the crystal. That structure has a formation energy of −0.187 eV per atom and 17.6 Å³ per atom, and is listed with 6 atoms in its primitive cell. On its own mesh of k-points, that structure's gap is zero in r²SCAN.", "No lower state came from starting with parallel or opposed spins."]}, "run_times": {"relaxation_and_ground_state": ["The learned potential PET-MAD, first guess at the structure, which DFT may not use (6 atoms): 12 s on 4 vCPUs (AMD EPYC).", "r²SCAN single point, 8 runs (6 atoms): from 15 s (81 k-points, spin-polarised) to 60 s (800 k-points) on 4 vCPUs (Intel Xeon), summing to 4.5 min.", "r²SCAN single point, 4 runs (12 atoms, spin-polarised, light settings): from 8 s (150 k-points) to 22 s (200 k-points) on 16 vCPUs, summing to 55 s.", "r²SCAN relaxation, 2 runs (6 atoms): 9 s (800 k-points, 4 steps) and 10 s (375 k-points, 7 steps) on 16 vCPUs.", "r²SCAN single point with band energies (6 atoms, 450 k-points, bands at 546 k-points): 9 s on 16 vCPUs (Intel Xeon).", "Together these used 41 vCPU-minutes."]}}